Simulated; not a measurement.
{"material": "amorphous SiO₂/largely crystalline HfO₂ with an oxide layer of 75% Gd and 25% Lu", "family": "dipole layers between amorphous silica and largely crystalline hafnia", "design": {"dopant": "Gd", "codopant": "Lu", "share": 25}, "added_cations_1e14_per_cm2": {"Gd": 5.44, "Lu": 1.81}, "method": "Learned potentials made this structure. NEP89 quenched the two films, and PET-MAD relaxed them, and then, with every mass set to 25 u, melted the middle of the stack at 5000 K, held it at 3200 K for 4.5 ps, cooled it to 1400 K in 9 ps and then to 100 K, and relaxed it. r²SCAN in VASP at 420 eV (PAW, Γ point, dipole correction) then relaxed it for up to 12 steps, towards 0.12 eV/Å. Atoms tagged 0 stayed where the potentials put them, and those tagged 2 moved as one body. A threshold shift is the vacuum step of a blank, which is the same stack with a layer of HfO₂, less this stack's. The learned potential is poor for open 4f shells, so it melted Y in place of Gd, and only the DFT relaxation tells the two apart. There Gd is trivalent, with its 4f electrons held in the core, so their levels are left out of the gap. Our DFT code has no PAW file of Eu, Gd or Yb with 4f in the core, so VASP calculated these cells. The undoped ones are our DFT code's.", "check_against_measurements": "This method missed its check: for six elements, differences between mean shifts were 0.32 V off, where 0.25 was allowed and predicting no change gives 0.44. That supports a large change's direction, and not its size. The other quantities are unchecked. Measured with Gd alone, in other stacks: about −0.35 V from a cap of unknown dose, though +0.11 V without the gate's silicon overlayer (Caraveo-Frescas et al., Applied Physics Letters, 2012). No measured shift was compared for Lu.", "limits": "There is no silicon channel, gate metal or fixed charge, and the layer was put at the interface by hand. The potentials have no explicit long-range electrostatics. PET-MAD's energies favour large dipoles more than r²SCAN's do, so it probably exaggerates differences between layers. The slab's free faces can set its gap. The melt's height is fixed by an assumed volume for each oxide, which the added thickness mostly repeats.", "note": "This is one small glass. Its step scatters from glass to glass by 0.6 to 1.2 V, depending on the layer, so only the mean of many is a prediction. A state's shares are of its weight inside VASP's PAW spheres, and another division would give other shares.", "zero_of_the_shifts": "The blank only adds HfO₂ to HfO₂, which should shift nothing, yet its vacuum step lies 0.26 ± 0.05 V from that of the stack with no layer, for an unknown cause. So the zero of these shifts is unsure by about that much, and those from the blank were mostly more negative than the measured ones.", "threshold_shift_of_all_cells_V": {"mean": -0.464, "standard_error": 0.085, "cells": 128, "mean_from_the_stack_with_no_layer": -0.2}, "r2SCAN": {"vacuum_step_hafnia_less_silica_eV": -0.42, "slab_gap_eV": 4.151, "highest_filled_state_shares": {"Si": 0.0, "O": 0.93, "Hf": 0.07, "Gd": 0.0, "Lu": 0.0}, "lowest_empty_state_shares": {"Si": 0.09, "O": 0.28, "Hf": 0.24, "Gd": 0.36, "Lu": 0.03}, "threshold_shift_V": -0.821, "largest_force_left_eV_per_angstrom": 0.16, "dopants": {"Gd": {"effective_coordination_number": 4.39, "oxygen_bond_angstrom": 2.247, "share_of_its_oxygens_on_Si": 0.54, "share_of_its_oxygens_on_Hf": 0.46}, "Lu": {"effective_coordination_number": 5.47, "oxygen_bond_angstrom": 2.222, "share_of_its_oxygens_on_Si": 0.58, "share_of_its_oxygens_on_Hf": 0.5}}, "Si_O_Si_bridges": 39, "oxygens_on_one_Si": 18, "O_O_bonds": 0}, "structure_from_the_learned_potentials": {"cell_angstrom": [10.5, 10.5, 29.0], "elements": "Si Si O O O O Si Si O Si Si Si O O Si O O O O O Si Si Si O Si Si O O Si Si O Si O O O O O Si Si O O O O O O O O O O O Si O Si O O O Si O O O Si O O O O O O O O Si Si O O O O O Hf Hf Hf O O O Hf O O O O O Hf O Hf O Hf O O O O Hf O O Hf O Hf Hf Hf O O Hf Hf O Hf O O O O O Hf O O O O O Hf Hf Hf O Hf O Hf O O O O O O Hf O O O O O Hf O Hf O Gd Lu Gd O O O Gd O O O O O Gd Gd O Gd O O Lu", "tags": "11101110100010000010101010011111000100001110011001001010010111100110010111211111121212222121212112221222111211222212111221212112221111222222112111111111111111111111", "positions_angstrom": [[1.861, 2.225, 15.486], [7.878, 1.217, 8.939], [1.941, 5.695, 9.352], [2.651, 1.291, 7.016], [3.127, 9.74, 14.046], [10.112, 9.204, 10.937], [2.17, 9.897, 15.295], [8.625, 1.405, 5.906], [9.69, 6.396, 10.172], [2.862, 2.906, 6.946], [1.826, 6.92, 8.299], [10.411, 3.842, 5.857], [4.624, 6.699, 11.991], [6.499, 3.457, 7.18], [7.624, 4.631, 7.224], [4.256, 3.054, 6.025], [7.015, 5.874, 6.4], [8.949, 10.359, 5.484], [8.923, 7.447, 12.391], [7.37, 8.236, 5.358], [10.494, 0.234, 10.391], [3.783, 0.12, 7.054], [2.578, 4.265, 9.739], [3.461, 9.398, 6.022], [9.235, 7.812, 10.849], [7.291, 8.768, 8.564], [8.755, 1.414, 7.55], [7.996, 2.43, 12.196], [0.272, 3.013, 11.268], [8.679, 5.052, 10.154], [0.415, 3.78, 12.618], [3.528, 5.566, 12.225], [2.096, 7.242, 5.153], [6.136, 8.044, 7.674], [7.091, 1.838, 5.42], [2.31, 3.533, 16.341], [9.135, 4.276, 6.77], [0.604, 6.722, 5.64], [6.324, 7.329, 6.211], [3.176, 3.6, 8.405], [6.372, 9.611, 12.317], [0.258, 2.254, 15.516], [6.926, 2.285, 9.647], [7.843, 4.937, 8.788], [9.776, 2.42, 5.275], [7.754, 8.124, 10.044], [1.674, 8.286, 9.119], [1.421, 3.504, 6.44], [3.222, 7.095, 7.476], [9.584, 3.721, 10.35], [3.409, 7.758, 5.998], [8.639, 8.682, 7.605], [8.071, 3.085, 13.704], [4.869, 7.239, 5.489], [3.084, 9.677, 10.974], [10.0, 7.893, 5.376], [8.78, 8.806, 5.957], [1.237, 0.216, 9.391], [7.026, 10.352, 8.812], [7.479, 5.218, 11.253], [4.157, 2.962, 13.857], [4.148, 4.578, 13.452], [1.566, 3.159, 10.301], [5.224, 0.85, 6.829], [3.758, 9.966, 8.515], [0.201, 1.35, 11.577], [3.73, 4.521, 10.891], [0.204, 5.249, 5.02], [0.657, 6.54, 7.258], [2.497, 9.643, 9.516], [5.748, 2.313, 6.308], [9.033, 0.722, 9.965], [4.398, 5.464, 16.238], [6.153, 2.542, 20.346], [7.819, 2.482, 23.975], [8.547, 9.655, 17.058], [7.127, 5.961, 18.376], [4.827, 4.184, 19.894], [5.962, 5.265, 15.056], [2.523, 0.844, 16.122], [3.585, 10.129, 19.036], [2.569, 5.987, 23.968], [10.278, 7.815, 19.873], [10.261, 2.485, 23.918], [0.966, 2.492, 20.297], [7.821, 5.981, 23.97], [2.562, 9.486, 23.972], [10.215, 7.738, 21.961], [8.966, 7.734, 23.547], [1.046, 9.528, 20.256], [6.379, 9.482, 22.447], [0.558, 4.557, 17.996], [8.966, 0.731, 23.549], [1.082, 7.719, 18.345], [7.492, 4.229, 22.158], [6.479, 7.008, 14.305], [4.15, 2.403, 18.821], [3.713, 0.734, 23.548], [4.965, 0.732, 21.963], [7.494, 0.73, 22.161], [4.114, 3.59, 17.14], [4.966, 7.732, 21.96], [3.713, 7.735, 23.544], [3.715, 4.234, 23.549], [10.303, 0.78, 19.855], [7.55, 5.544, 16.318], [0.324, 5.893, 15.551], [1.129, 5.987, 22.441], [7.423, 9.261, 18.733], [2.454, 8.753, 16.429], [6.379, 5.981, 22.446], [7.493, 7.734, 22.159], [4.965, 4.233, 21.964], [10.216, 0.734, 21.962], [9.038, 9.649, 19.853], [10.262, 5.986, 23.914], [9.444, 0.541, 15.845], [6.179, 9.558, 20.306], [8.544, 4.486, 18.676], [2.243, 7.738, 22.153], [2.244, 0.737, 22.156], [0.572, 10.061, 15.074], [6.378, 2.48, 22.448], [7.477, 2.556, 18.563], [1.126, 9.487, 22.442], [8.531, 7.257, 19.075], [5.016, 0.7, 19.785], [10.257, 9.487, 23.917], [1.13, 2.486, 22.444], [2.568, 2.486, 23.973], [6.042, 4.044, 18.088], [6.609, 7.795, 17.525], [0.526, 5.957, 20.355], [8.546, 9.631, 14.495], [5.004, 9.482, 23.915], [8.966, 4.231, 23.545], [5.01, 2.482, 23.921], [5.012, 5.986, 23.921], [7.814, 9.483, 23.98], [2.244, 4.236, 22.158], [6.118, 5.739, 20.127], [10.309, 4.12, 19.765], [10.216, 4.232, 21.959], [1.931, 9.591, 18.197], [0.443, 0.413, 17.978], [4.311, 10.38, 12.485], [9.656, 4.124, 16.379], [0.085, 5.707, 13.382], [4.895, 2.967, 15.325], [8.966, 2.281, 19.839], [3.472, 4.94, 18.643], [1.923, 6.027, 17.092], [9.031, 4.236, 14.285], [4.831, 2.102, 12.634], [6.638, 3.898, 13.664], [8.606, 2.204, 16.995], [6.564, 0.7, 18.393], [7.965, 7.95, 15.714], [8.216, 0.185, 12.687], [8.261, 1.639, 14.457], [6.584, 7.375, 12.15], [2.061, 6.039, 12.577], [2.642, 2.37, 14.036], [6.285, 3.352, 11.338]]}, "structure_after_r2SCAN": {"cell_angstrom": [10.5, 10.5, 29.0], "elements": "Si Si O O O O Si Si O Si Si Si O O Si O O O O O Si Si Si O Si Si O O Si Si O Si O O O O O Si Si O O O O O O O O O O O Si O Si O O O Si O O O Si O O O O O O O O Si Si O O O O O Hf Hf Hf O O O Hf O O O O O Hf O Hf O Hf O O O O Hf O O Hf O Hf Hf Hf O O Hf Hf O Hf O O O O O Hf O O O O O Hf Hf Hf O Hf O Hf O O O O O O Hf O O O O O Hf O Hf O Gd Lu Gd O O O Gd O O O O O Gd Gd O Gd O O Lu", "tags": "11101110100010000010101010011111000100001110011001001010010111100110010111211111121212222121212112221222111211222212111221212112221111222222112111111111111111111111", "positions_angstrom": [[1.895, 2.366, 15.549], [7.894, 1.212, 8.954], [1.939, 5.695, 9.346], [2.651, 1.291, 7.016], [3.173, 9.829, 14.167], [10.142, 9.215, 10.931], [2.236, 10.033, 15.434], [8.625, 1.405, 5.906], [9.688, 6.409, 10.137], [2.862, 2.906, 6.946], [1.826, 6.92, 8.299], [10.411, 3.842, 5.857], [4.612, 6.79, 11.999], [6.499, 3.457, 7.18], [7.624, 4.631, 7.224], [4.256, 3.054, 6.025], [7.015, 5.874, 6.4], [8.949, 10.359, 5.484], [8.987, 7.474, 12.386], [7.37, 8.236, 5.358], [10.524, 0.247, 10.394], [3.783, 0.12, 7.054], [2.601, 4.28, 9.753], [3.461, 9.398, 6.022], [9.259, 7.824, 10.834], [7.291, 8.768, 8.564], [8.755, 1.414, 7.55], [8.092, 2.426, 12.262], [0.276, 3.038, 11.278], [8.7, 5.052, 10.144], [0.341, 3.812, 12.631], [3.57, 5.605, 12.236], [2.096, 7.242, 5.153], [6.136, 8.044, 7.674], [7.091, 1.838, 5.42], [2.383, 3.683, 16.375], [9.135, 4.276, 6.77], [0.604, 6.722, 5.64], [6.324, 7.329, 6.211], [3.176, 3.6, 8.405], [6.435, 9.626, 12.399], [0.296, 2.352, 15.652], [6.965, 2.285, 9.693], [7.843, 4.937, 8.788], [9.776, 2.42, 5.275], [7.775, 8.144, 10.043], [1.672, 8.294, 9.105], [1.421, 3.504, 6.44], [3.222, 7.095, 7.476], [9.619, 3.725, 10.304], [3.409, 7.758, 5.998], [8.639, 8.682, 7.605], [8.159, 3.08, 13.777], [4.869, 7.239, 5.489], [3.098, 9.638, 10.997], [10.0, 7.893, 5.376], [8.78, 8.806, 5.957], [1.282, 0.231, 9.414], [7.026, 10.352, 8.812], [7.529, 5.191, 11.279], [4.189, 3.035, 13.888], [4.246, 4.638, 13.445], [1.603, 3.18, 10.354], [5.224, 0.85, 6.829], [3.758, 9.966, 8.515], [0.212, 1.37, 11.578], [3.752, 4.576, 10.89], [0.204, 5.249, 5.02], [0.657, 6.54, 7.258], [2.516, 9.633, 9.534], [5.748, 2.313, 6.308], [9.078, 0.712, 9.925], [4.543, 5.474, 16.355], [6.188, 2.544, 20.44], [7.818, 2.478, 24.065], [8.601, 9.698, 17.166], [7.161, 5.957, 18.49], [4.871, 4.169, 19.99], [6.071, 5.217, 15.168], [2.598, 1.01, 16.177], [3.633, 10.137, 19.178], [2.568, 5.983, 24.059], [10.301, 7.8, 19.98], [10.259, 2.481, 24.008], [0.972, 2.486, 20.404], [7.82, 5.977, 24.06], [2.561, 9.482, 24.063], [10.213, 7.734, 22.051], [8.964, 7.73, 23.638], [1.068, 9.516, 20.371], [6.377, 9.478, 22.538], [0.563, 4.535, 18.093], [8.965, 0.727, 23.64], [1.117, 7.721, 18.462], [7.49, 4.225, 22.248], [6.614, 6.943, 14.402], [4.22, 2.4, 18.892], [3.711, 0.729, 23.638], [4.963, 0.728, 22.053], [7.492, 0.726, 22.252], [4.168, 3.602, 17.234], [4.964, 7.727, 22.051], [3.711, 7.731, 23.635], [3.714, 4.23, 23.64], [10.332, 0.77, 19.966], [7.625, 5.481, 16.454], [0.25, 5.98, 15.683], [1.128, 5.983, 22.532], [7.47, 9.274, 18.818], [2.512, 8.889, 16.565], [6.378, 5.977, 22.537], [7.491, 7.73, 22.25], [4.963, 4.229, 22.055], [10.215, 0.729, 22.052], [9.079, 9.633, 19.933], [10.26, 5.982, 24.005], [9.5, 0.584, 15.966], [6.224, 9.566, 20.394], [8.559, 4.481, 18.823], [2.241, 7.734, 22.244], [2.243, 0.733, 22.246], [0.634, 10.162, 15.19], [6.377, 2.475, 22.538], [7.508, 2.556, 18.66], [1.125, 9.483, 22.533], [8.588, 7.242, 19.143], [5.075, 0.698, 19.889], [10.255, 9.483, 24.007], [1.128, 2.482, 22.535], [2.566, 2.482, 24.064], [6.084, 4.039, 18.185], [6.683, 7.783, 17.627], [0.542, 5.944, 20.45], [8.636, 9.627, 14.62], [5.002, 9.478, 24.006], [8.965, 4.227, 23.635], [5.008, 2.478, 24.012], [5.01, 5.982, 24.011], [7.813, 9.479, 24.071], [2.242, 4.232, 22.248], [6.146, 5.727, 20.223], [10.33, 4.108, 19.867], [10.214, 4.228, 22.05], [1.974, 9.579, 18.369], [0.517, 0.407, 18.104], [4.337, 10.382, 12.531], [9.635, 4.177, 16.505], [0.105, 5.767, 13.47], [4.927, 3.042, 15.362], [9.004, 2.25, 19.9], [3.525, 4.914, 18.724], [1.956, 6.019, 17.201], [9.073, 4.245, 14.407], [4.855, 2.145, 12.674], [6.714, 3.872, 13.72], [8.627, 2.242, 17.08], [6.618, 0.702, 18.501], [8.133, 7.902, 15.849], [8.336, 0.142, 12.778], [8.353, 1.636, 14.534], [6.616, 7.388, 12.255], [2.088, 6.016, 12.616], [2.647, 2.515, 14.077], [6.389, 3.321, 11.432]]}, "run_times": ["melt and quench of 2 cells with the learned potential PET-MAD, 64 runs (164 atoms): 1,991 to 5,593 s each on 4 vCPUs (AMD EPYC, Intel Xeon).", "r²SCAN relaxation in VASP, 128 runs (164 atoms): 2,190 to 6,919 s each on 16 vCPUs (AMD EPYC, Intel Xeon).", "a step, with no result as it stopped with an error, 8 runs: 3,705 to 4,633 s each on 16 vCPUs (AMD EPYC, Intel Xeon)."]}